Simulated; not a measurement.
{"formula": "Mg3ZnSe4", "space_group": "P-43m", "property": "point defect", "of": {"defect": "Mg vacancy"}, "method": {"name": "HSE06 supercell at one k-point, with the atoms held where r²SCAN+rVV10 left them after a search in PBEsol, and corrected for its size", "program": "VASP 6.6.1, with our DFT code for the band gap and the permittivities, and pydefect 0.10.1 for the correction", "known_error": "This sort of defect wasn't checked systematically, but donors' levels deeper than 0.1 eV were 0.3 eV from measured ones on average, and anion vacancies' 0.5 eV; it binds localised holes less deeply than our study in r²SCAN, by up to 2 eV in the widest gaps."}, "notes": ["Charges from +4 to −2 were calculated, in a supercell of 48 atoms whose images lie 10.1 Å apart. There, at one mean-value k-point, away from Γ, VASP relaxed 44 defect structures with PBEsol, and then, with r²SCAN+rVV10, the best at each charge that the defect held. A relaxation stops, often at its first step in the second functional, once it is predicted to gain under 4 meV more in the first or 8 meV in the second, and that gain is counted. One that runs out of steps may have up to 50 meV left. The size correction (after Kumagai and Oba) uses a static permittivity of 7.3.", "VASP then ran HSE06 on six of the defect's structures and on the perfect cell, with the atoms held. Those are the states that were stable in r²SCAN or might become so, and the hybrid hasn't tested any other charge. The valence-band top is the perfect cell's highest level, moved by r²SCAN's step from its k-point to the true top, and the gap of 3.2 eV is HSE06's by our DFT code.", "The remaining notes are on the crystal's structure and ground state.", "The gap in r²SCAN+rVV10 is typically 20 to 30% too narrow, by our tests."], "caution": "Some of these results are doubtful; see the notes after them.", "structure": {"cell": {"a": 5.857}, "sites": [["Mg", "3c", 0, 0.5, 0.5], ["Zn", "1a", 0, 0, 0], ["Se", "4e", 0.2434, 0.2434, 0.2434]], "relaxed_in": "r²SCAN+rVV10", "starting_structure": "a calculated one from the Alexandria database"}, "values": {"stable_charges": null, "transition_levels": null}, "ground_state": {"method": "r²SCAN+rVV10", "program": "our DFT code", "energy_above_hull_meV_per_atom": 31, "magnetic_order": "none"}, "notes_on_the_results": {"notes": ["Its levels in HSE06 aren't settled, since not every run finished soundly.", "Counting from the valence-band top, the study from r²SCAN+rVV10's energies, in the same gap, has (+2/−1) unsettled at 0.73 eV; (−1/−2) at 1.91 eV. That study's energy at a charge of −1 isn't plain r²SCAN's, whose self-interaction tends to spread a carrier. The trapped hole's energy is taken from its orbital, as calculated in the same structure without that carrier.", "These further numbers aren't settled. By HSE06's own states, at +3, +2, 0, −1 and −2, (+3/+2) lies 0.02 eV above the valence-band top, (+2/0) lies 0.79 eV above the valence-band top, (0/−1) lies 1.44 eV above the valence-band top and (−1/−2) lies 1.44 eV above the valence-band top."]}, "run_times": {"this_property": ["Our DFT code, r²SCAN single point, 2 runs (8 atoms): 7 s (54 k-points) and 27 s (256 k-points) on 4 vCPUs.", "Our DFT code, r²SCAN single point with band energies, 3 runs (8 atoms): from 4 s (54 k-points, bands at 2 k-points) to 9 s (54 k-points, bands at 19 k-points) on 4 vCPUs, summing to 21 s.", "Our DFT code, HSE06 single point (8 atoms, 54 k-points): 9 s on 16 vCPUs (AMD EPYC).", "Our DFT code, r²SCAN DFPT Γ-point phonons, permittivity and Born charges with their ground state (8 atoms, 5×5×5 k-mesh, further k-points of its own for the field's response): 71 s on 4 vCPUs (Intel Xeon 6975P-C).", "pydefect, finite-size charge corrections, 55 runs: 2 to 4 s each on 4 vCPUs, summing to 2.1 min.", "Its runs, timed or not, include those on the perfect crystal, and the semilocal search for the defect's structures."]}}